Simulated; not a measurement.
{"formula": "Th6Sb3AsP2", "space_group": "C2/m", "property": "Bader charges", "method": {"name": "r²SCAN+rVV10, with Bader's analysis of the density", "program": "our DFT code", "known_error": "In our tests on over 100 crystals, our DFT code's and VASP's mean charges of an element differed by 0.01 e in the median, and by about 0.3 e at most, in perchlorates, where our DFT code's match a calculation with all the electrons."}, "notes": ["A Bader charge is not an oxidation state: in a salt it's usually smaller, and in an alloy it also counts how the atoms share the space.", "Our own script averages the atoms' charges, and gives any maximum of the density on a bond between two like atoms of a non-metal or metalloid to those atoms.", "Electrons between the atoms, as in an electride, count as an atom's unless the density has a maximum there.", "The values leave out spin–orbit coupling."], "structure": {"cell": {"a": 7.443, "b": 12.895, "c": 7.596, "beta": 109.06}, "sites": [["Th", "4i", 0.2312, 0, 0.717], ["Th", "8j", 0.2437, 0.3295, 0.7196], ["Sb", "2a", 0, 0, 0], ["Sb", "4g", 0, 0.3362, 0], ["As", "2d", 0, 0.5, 0.5], ["P", "4h", 0, 0.1672, 0.5]], "relaxed_in": "r²SCAN+rVV10", "starting_structure": "a calculated one from the Alexandria database"}, "values": {"mean_charges_e": {"Th": 1.76, "Sb": -1.58, "As": -1.83, "P": -2.0}, "mean_basin_volumes_Å3": {"Th": 24.3, "Sb": 37.5, "As": 30.0, "P": 28.1}}, "ground_state": {"method": "r²SCAN+rVV10", "program": "our DFT code", "energy_above_hull_meV_per_atom": 0, "magnetic_order": "none"}, "run_times": {"this_property": ["Our DFT code, r²SCAN+rVV10 single point with Bader charges (12 atoms, 294 k-points): 14 s on 16 vCPUs (AMD EPYC)."]}}